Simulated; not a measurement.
{"formula": "Sc3Co4P4", "space_group": "Immm", "property": "electric field gradients and quadrupole couplings", "method": {"name": "r²SCAN", "program": "dft", "known_error": "In our tests on 74 crystals, none a known magnet or with a U, 83 quadrupole couplings lay typically 10% from the measured ones, but small ones can be far off, and in four salts with nearly degenerate d orbitals Fe's Mössbauer splittings were mostly 1.6 to 3 times too large."}, "notes": ["The gradients are for atoms at rest. Vzz is the tensor's principal value of largest size. A coupling is the size of eQVzz/h, for the isotope's tabulated quadrupole moment Q (Stone, IAEA, INDC(NDS)-0833, 2021). A site's number counts its element's sites in the structure's order.", "The gradients are those of the magnetic state, whose order, uneven filling of the orbitals or slight distortion can give a site a gradient or an asymmetry that the structure's symmetry forbids. Where it makes a site's atoms differ, the largest is given. An NQR line leaves out the hyperfine field of that order, which would split it.", "The remaining notes are on the crystal's structure and ground state.", "r²SCAN puts the magnetic metals Cr, Fe and Co too low in energy beside many of their compounds, so one that has been made can seem unstable, most of all where that element is among its competing phases."], "caution": "Some of these results are doubtful; see the notes after them.", "values": {"sites": {"Sc1": {"Vzz_1e21_V_per_m2": -1.44, "asymmetry": 0.95, "Vzz_axis": "along c (towards a neighbouring P)", "isotope": "45Sc", "quadrupole_coupling_size_MHz": 7.64, "highest_NQR_line_MHz": 1.48}, "Sc2": {"Vzz_1e21_V_per_m2": -0.6, "asymmetry": 0.96, "Vzz_axis": "along c", "isotope": "45Sc", "quadrupole_coupling_size_MHz": 3.19, "highest_NQR_line_MHz": 0.615}, "Co": {"Vzz_1e21_V_per_m2": -3.38, "asymmetry": 0.9, "isotope": "59Co", "quadrupole_coupling_size_MHz": 34.3, "highest_NQR_line_MHz": 6.72}, "P1": {"Vzz_1e21_V_per_m2": 5.6, "asymmetry": 0.06}, "P2": {"Vzz_1e21_V_per_m2": 1.19, "asymmetry": 0.87}}}, "structure": {"cell": {"a": 3.693, "b": 6.39, "c": 12.19}, "sites": [["Sc", "2a", 0, 0, 0], ["Sc", "4j", 0.5, 0, 0.3761], ["Co", "8l", 0, 0.3004, 0.323], ["P", "4h", 0, 0.2067, 0.5], ["P", "4i", 0, 0, 0.2192]], "relaxed_in": "r²SCAN", "starting_structure": "a calculated one from the Open Quantum Materials Database"}, "ground_state": {"method": "r²SCAN", "program": "dft", "energy_above_hull_meV_per_atom": 34, "magnetic_order": "antiferromagnetic"}, "notes_on_the_results": {"notes": ["At Co, P1 and P2, a coarser mesh of k-points may change the gradient by up to a quarter, or by 0.04 × 10²¹ V/m² where it is small.", "Where the asymmetry is near 1, Vzz's sign and axis say little.", "The remaining notes are on the crystal's structure and ground state.", "DFT often gives a metal weak moments that the real one lacks, so this one's may not be real."]}, "run_times": {"this_property": ["r²SCAN single point with electric field gradients, 2 runs (22 atoms, spin-polarised): 64 s (300 k-points) and 2.3 min (672 k-points) on 16 vCPUs (AMD EPYC)."]}}